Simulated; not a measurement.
{"film": "Mo3Si", "face": "Mo₃Si(110)", "precursor": "Mo(CO)6", "co_reactants": ["SiH2Cl2"], "about": "A calculated cycle of thermal atomic layer deposition (ALD), in growth on one face of the film itself, so it says nothing of nucleation on another material. Its values are calculated, and use a measurement only where they say so. The precursor and the process may never have been tried, and volatility wasn't calculated. * marks an adsorbed species, (g) a gas and (s) a solid. Formulas show which atoms are joined, and no multiple bonds.", "caveat": "In rev-vdW-DF2's tests of this slab with Cl, CO and an adatom, a finer k-mesh than the energies' moved an energy of adsorption by up to 0.008 eV (0.5%), a wider cell (where the site was the same) by 0.005 eV (0.3%), and more held layers by 0.05 eV (3.1%), where the percentages are of those energies' mean size.", "series": ["Thermal ALD on Mo₃Si(110) with SiH2Cl2, in which the metal's precursor changes", "Thermal ALD on Mo₃Si(110) from Mo(CO)6, in which the co-reactant changes", "Thermal ALD from Mo(CO)6 and SiH2Cl2, in which the film or its face changes"], "conditions": "Mo(CO)6 at 10 Pa for 2 s, then SiH2Cl2 at 100 Pa for 10 s, each followed by 5 s in vacuum.", "method": {"slab": "The slab was cut from the crystal at rev-vdW-DF2's lattice (a = 4.891 Å), and is 6.7 Å thick, with its lowest 44% of atoms held and Si outermost. In rev-vdW-DF2 it had the lowest surface energy of 15 endings of 5 low-index faces that aren't polar, each in its smallest cell, at chemical potentials midway between those of the film's equilibria with its two neighbouring solids.", "dft": "Plane-wave PAW DFT in our DFT code. Each adsorbed fragment and each step was calculated alone on a slab about 11 to 14 Å wide. Learned potentials proposed poses and paths, and rev-vdW-DF2 gave the structures and the adsorbates' harmonic vibrations. r²SCAN+rVV10, optB88-vdW and RPBE are single points on those. optB88-vdW is close kin to rev-vdW-DF2, so their agreement shows little. RPBE has no dispersion, and can leave a molecule unbound on those structures, which acts as a false barrier to its landing, so its kinetics means little for bulky precursors.", "network": "The steps were listed by rule: the loss of each ligand, the scissions of small fragments, chosen transfers of H and of ligands, and the ways to volatile products. A step outside that list may be faster. A metal complex or silane that any of our cycles doses is taken only in the pose in which it lands, even where a step makes it on the face. Some have a form that is lower by 0.2 to about 2 eV, so such a step can be far too slow. No step here joins C* to C2*, which can matter. ", "rates": "Harmonic transition-state theory, on the adsorbates' own modes less a saddle's lowest, with those under 50 cm⁻¹ raised to that, and ideal gases with their full entropy. There's no tunnelling, and equivalent paths count once. Diffusion and a molecule's landing in its adsorbed state are assumed to have no barrier. An atom joins or leaves a solid, with no barrier, as a bare adatom. On a flat face a lone one usually lies well above the solid, so the last ligand may leave more easily at a real step or island. A metal atom can also do so with one of the face's O, as at a kink, and in a further run with one halogen. Either can give etching, which may or may not be real. Where DFT's layers of a compound film's own elements, or of Al or Zn, gather into islands, atoms also pass straight between those and the solids, which can speed etching as well as growth, though a step's values are a lone adatom's. Other atoms first have to leave theirs.", "simulation": "Our own mean-field rate equations, with 15 sites a nm² and nothing fitted to measurements, ran from the clean face for up to 100 cycles. Residues can go on building up for thousands, so even a growth that isn't marked as still changing may later fall, or stop. By-products never return, one with a metal, Si or B but no C or H leaves no faster than its vapour pressure in that functional allows (where it isn't also a reactant, and the calculated solids and 100 Pa of O2 can make it up; RPBE's is often many powers of ten above the others', and can give false etching), and the face keeps its structure. In a cycle, residues stay on top and block the face, and a solid that their chemical potentials favour is only noted. The precursor was also run by itself, on the steps that all its cycles on this face share, and once more with its metal's carbides, nitrides, oxides and phosphides free to grow and one atomic layer of the film within reach. Any carbon of its own can also become graphite, with no barrier, in a third such run, and in no other. In those three its own O, and its N except on a nitride, are crowded as its other fragments are. No other solid has a surface of its own, so the model can miss the growth of an oxide that ends a real window. The cycles ended sooner only where they repeated exactly, or were very slow to integrate. Any others are marked as still changing if their deposit varied by over 5% plus 0.005 atoms a nm² in the last 30, unless they swing. A swing's mean can depend on the time steps. The metal and each calculated compound of the film's two elements can grow, with no barrier to nucleation or to mixing, though a bare metal atom reaches a compound only through its pure solid, and one atomic layer of the earlier film can react in each cycle, or in the whole of a reactant's run by itself. Many windows rest on that depth. Si or B that nothing takes up stays adsorbed, so its dose limits itself by assumption. Bare foreign adatoms that are under 1e-20 a site name no solid, unless the face also holds islands of them, or bare carbon chains.", "crowding": "A fragment's binding weakens as in DFT's layers of it, or of one with the same two or more atoms other than H, and steeply beyond the densest, which a small cell can make too sharp for a large ligand. Any other, and NH3, is raised by the layer's spreading pressure times its van der Waals footprint, and if it's volatile by at most its binding. Any attraction in DFT's layers is left out, unless single atoms gather into islands. A gas with a calculated vapour pressure counts as volatile above 1e-4 Pa, a sharp switch that can itself start or stop the growth. Only this cycle's own layers lend their curves, so another cycle on this face may crowd the same fragment differently. A molecule that may lie on top of the layer takes almost no room, so one that evaporates slowly can pile up past a layer. A metal complex's saddle is raised as its reactants are, and any other by the mean of its two sides. There are no hydrogen bonds between unlike species, so NH3 and H2O are hindered too much. In 5678 of our rev-vdW-DF2 calculations of a fragment or a saddle in a layer of another, made after this rule was chosen, the mean rise was 0.52 eV, and 0.80 eV by this rule, whose mean error was 0.50 eV (77% of the rises' mean size). 40% of those layers were of O, CO, Cl or F, and 75% on pure metals. A full layer can jam, since a step's products need their whole size in it, which can give a false lack of growth. Growth can be very sensitive to those sizes: making one residue 7% smaller cut one cycle's a hundredfold, and giving fragments that differ only in H their own sizes, in place of one, moved some onsets by over 200 K, in several functionals alike. The model also assumes that H crowds only H, that bare metal atoms crowd only each other, that a co-reactant's own O, N, halogen, Si, B, Al or Zn species crowd only each other (but for O beside a halide or oxide precursor), and that all the rest crowd each other. In DFT's layers those groups do crowd each other. The assumption stands in for a real layer's defects and for reactions on top of it, so the groups' amounts can add up to more than a real face holds. One further run has a single group."}, "checks_against_measurements": ["This model missed our pass mark against published processes (70% of each outcome right, and temperatures within 50 K, better than guessing their median and 75% in order). So did an earlier version, whose cases guided its changes. It ran at its own doses, on flat faces, and is fitted to no case, but wasn't built blind to any. Growth counted, self-limited or not, at any temperature that the paper tried, unless one foreign solid stayed favoured. The figures are rev-vdW-DF2's. Its new cases are too few for a pass. Of 6 processes that grew the metal, it grew it in 3, but all of those are just old cases with one more dose. In 6 that grew an oxide or a nitride, it grew no metal, but nothing else either. For 7 precursors, its temperatures of decomposition were a mean 219 K from the published ones (42% of the absolute temperature; +162 K with its sign), or 120 K (23%; +40 K) if their carbon can become graphite, against 85 K for guessing their median. Many of the published ones are only upper bounds, and one is disputed. On the old cases, which are no test of the changes, it grew the metal in 19 of the 24 that did (RPBE in 4, and rev-vdW-DF2 in 2 if every adsorbate crowds every other), and wrongly in 3 of the 11 that didn't. It was off by 78 K (16%; +58 K) in 18 lowest reported temperatures of growth, against 47 K for guessing, and by 267 K (50%; +255 K) in 8 of decomposition, or 126 K (24%; +37 K) with graphite, against 86 K. Temperatures outside 50 to 650 °C count as those ends, and without graphite 9 of the 15 precursors didn't decompose below 650 °C. Most of the processes that grew the metal burn the ligands of Ru, Rh or Ir, and none confirms the model's growth from a chloride, or of a silicide or an aluminide.", "Against the tabulated enthalpies of 26 whole reactions of 12 precursors (halides, carbonyls and RuO₄), for each molecule of precursor, the mean absolute error was 1.57 eV (47% of the mean size) in rev-vdW-DF2, 1.59 (47%) in r²SCAN+rVV10, 1.94 (57%) in optB88-vdW and 1.76 (52%) in RPBE. Every one was too far uphill in every method, so the methods' spread doesn't show this error. VASP repeated three of them in all but RPBE, and was a further 0.05 to 0.36 eV uphill (2% to 13% of the error). In rev-vdW-DF2, 93 differences between them of over 0.3 eV (5.1 on average) were 15% off, and 95% had the right sign. So rev-vdW-DF2 missed our pass mark (0.5 eV and 15%). For 3 that burn two precursors' ligands, the mean absolute error was 5.53 eV (8.9% of the mean size) in rev-vdW-DF2, 4.46 (7.1%) in r²SCAN+rVV10, 5.67 (9.1%) in optB88-vdW and 4.88 (7.8%) in RPBE. So rev-vdW-DF2 missed our pass mark (the same).", "Against 15 barriers of small molecules on Ru, Rh, Ir and NiAl, derived from measurements (three are those of functionals that match molecular beams, one of them RPBE), the mean absolute error was 0.41 eV (46% of the mean size) in rev-vdW-DF2, 0.50 (55%) in r²SCAN+rVV10, 0.35 (39%) in optB88-vdW and 0.16 (18%) in RPBE. On average rev-vdW-DF2 put the 7 from the gas 0.56 eV (77%) too low, the 5 splittings on the surface 0.29 eV (31%) too low and the 3 recombinations 0.28 eV (22%) too high. In rev-vdW-DF2, 29 differences between them of over 0.2 eV (0.87 on average) were 58% off, and 86% had the right sign. So rev-vdW-DF2 missed our pass mark (0.2 eV and 25%, with differences under 50% off and 85% right in sign). RPBE met it. Trends between faces are barely tested. No measured case had a halogen, a precursor or a large ligand, or was on Mo or a silicide.", "Against 9 binding energies of H, O and small molecules on Ru, Rh and Ir, derived from measurements, the mean absolute error was 0.33 eV (29% of the mean size) in rev-vdW-DF2, 0.49 (43%) in r²SCAN+rVV10, 0.33 (29%) in optB88-vdW and 0.29 (25%) in RPBE. In rev-vdW-DF2, all of them were too strong. RPBE's error is mostly that of NH₃ and two alkanes, which it binds too weakly or not at all. In rev-vdW-DF2, 7 differences between them of over 0.2 eV (0.61 on average) were 25% off, and 100% had the right sign. So rev-vdW-DF2 missed our pass mark (0.2 eV and 25%, with differences under 50% off and 85% right in sign). Trends between faces are barely tested. No measured case had a halogen, a precursor or a large ligand, or was on Mo or a compound."], "this_network": {"fragments": 61, "steps": {"with a saddle": 82, "with no saddle on their lowest proposed path": 4, "with an estimated top": 1, "dropped, since a fragment of theirs falls apart by itself": 1}, "layers": 16}, "how_steps_are_given": "Each functional's list is the reaction energy and the barrier (electronic, in eV), and log10 of the rate constant per second at 200, 300 and 400 °C. All are for the bare face, and count from reactants that lie apart, so crowding changes them. A rate is the constant times each reactant's coverage, and a landing's is for one site at its dose's pressure. The bonds and the prefactor are rev-vdW-DF2's, and the prefactor goes with the electronic barrier at 300 °C. The lists of fastest steps rank only scissions, chosen transfers and desorption, and not additions or most other reverse steps, which may be faster.", "cycle": {"simulation": "rev-vdW-DF2's at 400 °C", "outcome": "no growth of Mo3Si", "route": "A closed route for one unit of film, which doesn't run at any useful rate. It's pieced together from the commonest steps in any of that simulation's cycles, with a preference for taking up a co-reactant and for ordinary by-products.", "net": {"reaction": "3 Mo(CO)6(g) + 2 SiH2Cl2(g) → Mo3Si(s) + SiCl4(g) + 18 CO(g) + 2 H2(g)", "electronic energy, and free energy at 200, 300 and 400 °C with each gas at 1 bar, in eV": {"rev-vdW-DF2": [13.82, 2.19, -0.01, -2.18], "r²SCAN+rVV10": [14.24, 2.62, -1.75], "optB88-vdW": [14.03, 2.41, 0.21, -1.96], "RPBE": [12.49, 0.87, -1.33, -3.5]}, "by_other_methods": {"about": "Enthalpy at 298 K, partly from measurement. The gases and the solid's free atoms are in each method, in Gaussians, with rev-vdW-DF2's vibrations. The atoms condense by their elements' measured enthalpies of sublimation (CRC Handbook, 2000), and a compound forms from its elements in rev-vdW-DF2. It has no spin–orbit coupling, whose lowering of a heavy atom would put deposition further downhill. No rate or simulation uses it. Against the tabulated enthalpies of 12 reductions of gaseous halides and oxides by H₂, the mean absolute error was 0.46 eV (20% of the mean size) in ωB97M-V, 0.55 (23%) in ωB97M(2) and 0.35 (15%) in CCSD(T). So ωB97M-V missed our pass mark (0.5 eV and 15%). On the 26 reactions by which the slabs' methods were checked, the mean absolute error was 0.72 eV (21% of the mean size) in ωB97M-V, 0.85 (25%) in ωB97M(2) and 0.32 (9.4%) in CCSD(T). On the 3 that burn ligands, the mean absolute error was 1.68 eV (2.7% of the mean size) in ωB97M-V, 1.68 (2.7%) in ωB97M(2) and 0.32 (2.1%) in CCSD(T) (on the 1 that gave a value). No scored case had Rh or Ir.", "enthalpy_at_25_°C_eV": {"CCSD(T)": 6.2, "ωB97M-V": 5.06, "ωB97M(2)": 7.7}}}, "doses": [{"dose": "Mo(CO)6", "sum": "3 Mo(CO)6(g) + Si* → Mo3Si(s) + 18 CO(g)", "steps": [{"step": "Mo(CO)6(g) → Mo(CO)6*", "times": "3", "rev-vdW-DF2": [-0.39, 0.0, 3.7, 3.2, 2.9], "r²SCAN+rVV10": [-0.51, 0.0, 3.7, 3.7, 3.6], "optB88-vdW": [-0.53, 0.0, 3.7, 3.7, 3.6], "RPBE": [0.34, 0.34, -4.1, -3.2, -2.6]}, {"step": "Mo(CO)6* → Mo(CO)5* + CO*", "times": "3", "rev-vdW-DF2": [-2.21, 4.9, 6.1, 7.0], "r²SCAN+rVV10": [-2.17, 0.8, 3.9, 5.3, 6.3], "optB88-vdW": [-1.93, 4.1, 5.4, 6.4], "RPBE": [-1.06, 1.68, -5.4, -2.4, -0.3], "bonds_at_the_saddle": "Mo–C 2.46 Å", "log10_prefactor": 12.4}, {"step": "Mo(CO)5* → Mo(CO)4* + CO*", "times": "3", "rev-vdW-DF2": [-0.89, 0.28, 9.7, 10.3, 10.7], "r²SCAN+rVV10": [-0.93, 0.26, 10.0, 10.5, 10.9], "optB88-vdW": [-0.97, 0.21, 10.5, 10.9, 11.2], "RPBE": [-1.26, 0.05, 12.2, 12.3, 12.4], "bonds_at_the_saddle": "Mo–C 2.94 Å", "log10_prefactor": 12.8}, {"step": "Mo(CO)4* → Mo(CO)3* + CO*", "times": "3", "note": "Its lowest proposed path had no saddle. Any further barrier is the height of a pose on that path over the lowest one.", "rev-vdW-DF2": [-0.82, 8.8, 9.4, 9.8], "r²SCAN+rVV10": [-0.82, 0.36, 8.5, 9.1, 9.6], "optB88-vdW": [-0.74, 0.4, 8.1, 8.8, 9.3], "RPBE": [-0.69, 0.54, 6.5, 7.5, 8.2], "log10_prefactor": 12.3}, {"step": "Mo(CO)3* → Mo(CO)2* + CO*", "times": "3", "rev-vdW-DF2": [0.25, 0.51, 7.1, 8.0, 8.7], "r²SCAN+rVV10": [0.32, 0.54, 6.8, 7.8, 8.5], "optB88-vdW": [0.25, 0.53, 6.9, 7.8, 8.5], "RPBE": [0.24, 0.67, 5.4, 6.6, 7.4], "bonds_at_the_saddle": "Mo–O 2.77 Å", "log10_prefactor": 12.5}, {"step": "Mo(CO)2* → Mo(CO)* + CO*", "times": "3", "note": "Its lowest proposed path had no saddle. Any further barrier is the height of a pose on that path over the lowest one.", "rev-vdW-DF2": [0.11, 8.0, 8.8, 9.3], "r²SCAN+rVV10": [0.18, 0.45, 7.7, 8.5, 9.1], "optB88-vdW": [0.11, 0.44, 7.8, 8.5, 9.1], "RPBE": [0.12, 0.58, 6.2, 7.3, 8.0], "log10_prefactor": 12.4}, {"step": "Mo(CO)* → Mo* + CO*", "times": "3", "rev-vdW-DF2": [0.11, 0.35, 8.3, 8.9, 9.4], "r²SCAN+rVV10": [0.14, 0.35, 8.3, 8.9, 9.4], "optB88-vdW": [0.13, 0.4, 7.9, 8.6, 9.1], "RPBE": [0.18, 0.57, 6.0, 7.0, 7.7], "bonds_at_the_saddle": "Mo–O 2.65 Å", "log10_prefactor": 12.0}, {"step": "CO* → CO(g)", "times": "18", "rev-vdW-DF2": [1.69, 1.69, -1.4, 1.5, 3.6], "r²SCAN+rVV10": [1.72, 1.72, -1.8, 1.2, 3.3], "optB88-vdW": [1.66, 1.66, -1.1, 1.8, 3.8], "RPBE": [1.3, 1.3, 2.7, 4.9, 6.5], "log10_prefactor": 16.3}, {"step": "Mo* → Mo(s)", "times": "3", "reaction_energy_eV": {"rev-vdW-DF2": -1.19, "r²SCAN+rVV10": -1.27, "optB88-vdW": -1.19, "RPBE": -1.09}}, {"step": "3 Mo(s) + Si* → Mo3Si(s)", "reaction_energy_eV": {"rev-vdW-DF2": -0.87, "r²SCAN+rVV10": -1.03, "optB88-vdW": -0.8, "RPBE": -0.95}}]}, {"dose": "SiH2Cl2", "sum": "2 SiH2Cl2(g) → SiCl4(g) + 2 H2(g) + Si*", "steps": [{"step": "SiH2Cl2(g) → SiH2Cl2*", "times": "2", "rev-vdW-DF2": [-1.57, 0.0, 4.9, 4.9, 4.8], "r²SCAN+rVV10": [-1.67, 0.0, 4.9, 4.9, 4.8], "optB88-vdW": [-1.44, 0.0, 4.9, 4.9, 4.8], "RPBE": [-0.77, 0.0, 4.9, 4.9, 4.8]}, {"step": "SiH2Cl2* → SiHCl2* + H*", "times": "2", "rev-vdW-DF2": [0.22, 0.22, 10.9, 11.4, 11.7], "r²SCAN+rVV10": [0.29, 0.29, 10.2, 10.7, 11.2], "optB88-vdW": [0.22, 0.22, 10.9, 11.3, 11.7], "RPBE": [0.24, 0.24, 10.7, 11.2, 11.6], "bonds_at_the_saddle": "Si–H 2.28 Å", "log10_prefactor": 13.3}, {"step": "SiHCl2* → SiHCl* + Cl*", "rev-vdW-DF2": [-0.02, 0.18, 10.6, 10.9, 11.2], "r²SCAN+rVV10": [-0.05, 0.18, 10.6, 10.9, 11.2], "optB88-vdW": [0.02, 0.21, 10.3, 10.7, 10.9], "RPBE": [0.07, 0.21, 10.3, 10.6, 10.9], "bonds_at_the_saddle": "Si–Cl 2.57 Å", "log10_prefactor": 12.5}, {"step": "SiHCl2* → SiCl2* + H*", "rev-vdW-DF2": [0.18, 0.4, 9.1, 9.8, 10.3], "r²SCAN+rVV10": [0.17, 0.36, 9.6, 10.2, 10.7], "optB88-vdW": [0.24, 0.45, 8.6, 9.4, 9.9], "RPBE": [0.36, 0.54, 7.7, 8.7, 9.3], "bonds_at_the_saddle": "Si–H 1.99 Å", "log10_prefactor": 13.4}, {"step": "SiHCl* → SiCl* + H*", "rev-vdW-DF2": [0.21, 0.21, 10.8, 11.3, 11.6], "r²SCAN+rVV10": [0.2, 0.2, 11.0, 11.4, 11.7], "optB88-vdW": [0.26, 0.26, 10.3, 10.8, 11.2], "RPBE": [0.26, 0.26, 10.3, 10.8, 11.2], "bonds_at_the_saddle": "Si–H 2.40 Å", "log10_prefactor": 13.1}, {"step": "SiCl* → Cl* + Si*", "rev-vdW-DF2": [-0.14, 0.24, 10.0, 10.4, 10.7], "r²SCAN+rVV10": [-0.07, 0.36, 8.7, 9.3, 9.8], "optB88-vdW": [-0.07, 0.27, 9.6, 10.1, 10.5], "RPBE": [0.12, 0.39, 8.4, 9.1, 9.6], "bonds_at_the_saddle": "Si–Cl 2.30 Å", "log10_prefactor": 12.5}, {"step": "SiCl2* + Cl* → SiCl3*", "rev-vdW-DF2": [-0.09, 0.25, 10.3, 10.8, 11.1], "r²SCAN+rVV10": [-0.09, 9.4, 10.0, 10.5], "optB88-vdW": [-0.14, 0.22, 10.6, 11.0, 11.3], "RPBE": [-0.15, 0.29, 9.8, 10.4, 10.8], "bonds_at_the_saddle": "Si–Cl 3.01 Å", "log10_prefactor": 12.9}, {"step": "SiCl3* + Cl* → SiCl4*", "note": "Its top is the highest of several saddles.", "rev-vdW-DF2": [1.21, 1.47, -3.3, -0.5, 1.4], "r²SCAN+rVV10": [1.04, 1.39, -2.5, 0.1, 2.0], "optB88-vdW": [1.14, 1.47, -3.3, -0.5, 1.4], "RPBE": [0.78, 1.41, -2.6, 0.0, 1.9], "bonds_at_the_saddle": "Si–Cl 2.14 Å", "log10_prefactor": 12.4}, {"step": "SiCl4* → SiCl4(g)", "rev-vdW-DF2": [0.43, 0.43, 11.7, 12.3, 12.7], "r²SCAN+rVV10": [0.47, 0.47, 11.3, 11.9, 12.4], "optB88-vdW": [0.54, 0.54, 10.6, 11.3, 11.9], "RPBE": [-0.3, 0.0, 13.0, 13.1, 13.1], "log10_prefactor": 16.1}, {"step": "2 H* → H2*", "times": "2", "rev-vdW-DF2": [-0.2, 0.04, 13.0, 13.1, 13.1], "r²SCAN+rVV10": [-0.16, 0.1, 13.0, 13.1, 13.1], "optB88-vdW": [-0.27, 0.0, 13.0, 13.1, 13.1], "RPBE": [-0.3, 0.0, 13.0, 13.1, 13.1], "bonds_at_the_saddle": "H–H 1.39 Å", "log10_prefactor": 13.4}, {"step": "H2* → H2(g)", "times": "2", "rev-vdW-DF2": [0.38, 0.38, 11.6, 12.2, 12.5], "r²SCAN+rVV10": [0.45, 0.45, 10.9, 11.5, 12.0], "optB88-vdW": [0.32, 0.32, 12.2, 12.6, 12.9], "RPBE": [0.16, 0.16, 13.0, 13.1, 13.1], "log10_prefactor": 15.5}]}]}, "competing_reactions": {"fastest_steps_of_each_reactant_and_ligand": {"Mo(CO)6*": [{"step": "Mo(CO)6* → Mo(CO)6(g)", "rev-vdW-DF2": [0.39, 0.39, 13.0, 13.1, 13.1], "r²SCAN+rVV10": [0.51, 0.51, 11.7, 12.5, 13.0], "optB88-vdW": [0.53, 0.53, 11.5, 12.3, 12.8], "RPBE": [-0.34, 0.0, 13.0, 13.1, 13.1], "log10_prefactor": 16.5}, {"step": "Mo(CO)6* → Mo(CO)5* + CO*", "values": "as above"}], "SiH2Cl2*": [{"step": "SiH2Cl2* → SiHCl2* + H*", "values": "as above"}, {"step": "SiH2Cl2* → SiH2Cl* + Cl*", "rev-vdW-DF2": [0.11, 0.31, 9.3, 9.9, 10.3], "r²SCAN+rVV10": [0.23, 0.32, 9.3, 9.8, 10.3], "optB88-vdW": [0.04, 9.1, 9.7, 10.1], "RPBE": [0.17, 0.35, 9.0, 9.6, 10.0], "bonds_at_the_saddle": "Si–Cl 2.72 Å", "log10_prefactor": 12.6}, {"step": "SiH2Cl2* → SiH2Cl2(g)", "rev-vdW-DF2": [1.57, 1.57, 0.8, 3.6, 5.5], "r²SCAN+rVV10": [1.67, 1.67, -0.3, 2.7, 4.8], "optB88-vdW": [1.44, 1.44, 2.1, 4.7, 6.5], "RPBE": [0.77, 0.77, 9.3, 10.6, 11.5], "log10_prefactor": 17.3}], "CO*": [{"step": "CO* → CO(g)", "values": "as above"}, {"step": "CO* → C* + O*", "rev-vdW-DF2": [0.68, 2.01, -8.8, -5.2, -2.6], "r²SCAN+rVV10": [0.72, 2.09, -9.7, -5.9, -3.3], "optB88-vdW": [0.7, 2.04, -9.1, -5.4, -2.8], "RPBE": [1.06, 2.32, -12.1, -7.9, -5.0], "bonds_at_the_saddle": "C–O 1.88 Å", "log10_prefactor": 12.5}]}, "the_precursor_alone": {"about": "One dose and purge of the precursor on the clean face at 400 °C, in rev-vdW-DF2's simulation.", "gases_given_off_less_taken_up_per_nm2": {"CO(g)": 0.092, "Mo(CO)6(g)": -0.015}, "left_on_each_nm2": {}, "one_of_its_routes": "Mo(CO)6(g) → Mo(s) + 6 CO(g)", "steps": [{"step": "Mo(CO)6(g) → Mo(CO)6*", "values": "as above"}, {"step": "Mo(CO)6* → Mo(CO)5* + CO*", "values": "as above"}, {"step": "Mo(CO)5* → Mo(CO)4* + CO*", "values": "as above"}, {"step": "Mo(CO)4* → Mo(CO)3* + CO*", "values": "as above"}, {"step": "Mo(CO)3* → Mo(CO)2* + CO*", "values": "as above"}, {"step": "Mo(CO)2* → Mo(CO)* + CO*", "values": "as above"}, {"step": "Mo(CO)* → Mo* + CO*", "values": "as above"}, {"step": "CO* → CO(g)", "times": "6", "values": "as above"}, {"step": "Mo* → Mo(s)", "values": "as above"}]}, "by_thermodynamics": {"about": "Each reactant's most favourable overall reaction by itself or with the film, whatever its rate, among the calculated solids and this network's gases, by rev-vdW-DF2's free energy at 300 °C.", "Mo(CO)6": {"reaction": "9/2 Mo3Si(s) + Mo(CO)6(g) → 1/2 Mo5Si3(s) + 6 Mo2C(s) + 3 SiO2(s)", "electronic energy, and free energy at 200, 300 and 400 °C with each gas at 1 bar, in eV": {"rev-vdW-DF2": [-16.12, -14.36, -13.98, -13.6], "r²SCAN+rVV10": [-16.93, -15.17, -14.79, -14.42], "optB88-vdW": [-16.72, -14.96, -14.59, -14.21], "RPBE": [-11.7, -9.94, -9.56, -9.18]}, "agreement": "The functionals agree on the sign at 300 °C, where they differ by up to 5.23 eV, or 40% of its mean size."}, "SiH2Cl2": {"reaction": "5/8 Mo3Si(s) + SiH2Cl2(g) → 3/8 Mo5Si3(s) + 1/2 SiCl4(g) + H2(g)", "electronic energy, and free energy at 200, 300 and 400 °C with each gas at 1 bar, in eV": {"rev-vdW-DF2": [-0.46, -0.65, -0.68], "r²SCAN+rVV10": [-0.47, -0.66, -0.69, -0.73], "optB88-vdW": [-0.36, -0.55, -0.58, -0.62], "RPBE": [-0.52, -0.55, -0.58]}}}, "decomposition_in_the_gas": {"method": "Single points in Gaussian bases in our DFT code, on PBE0-D3(BJ) structures, for the single steps that a search with the learned potential OrbMol-v2 found likeliest. Saddles have transition-state theory's rates, and bonds that break without one a ceiling, from rejoining at every collision. The rates are for 10 Pa of the vapour in 100 Pa of N2, and are forward ones alone, so less is lost where the products rejoin. Surfaces, chains and routes of several steps aren't counted, and can be far faster. Against 5 measured rates of silanes' and aluminium alkyls' eliminations at high pressure, the rates were off by a mean factor of 18.1 in ωB97M-V, 19.8 in PBE0-D3(BJ) and 86.0 in r²SCAN-D4. As free-energy barriers, in ωB97M-V, 8 differences between them of over 0.2 eV (0.68 on average) were 29% off, and 100% had the right sign. So ωB97M-V missed our pass mark (tenfold, with differences under 50% off and 85% right in sign). No transition metal's rate was checked, nor the slowing at low pressure. These rates aren't in the simulation.", "Mo(CO)6": {"fastest_at_400_°C": "Mo(CO)6 → Mo(CO)5 + CO", "log10 of a ceiling on the calculated channels' forward rate per second at 200, 300 and 400 °C": {"ωB97M-V": [1.6, 4.4, 5.6], "PBE0-D3(BJ)": [0.0, 3.2, 5.1], "r²SCAN-D4": [0.0, 3.2, 5.1], "ωB97M(2)": [0.3, 3.5, 5.2], "CCSD(T)": [1.2, 4.1, 5.5]}}, "SiH2Cl2": {"fastest_at_400_°C": "SiH2Cl2 → SiHCl + HCl", "log10 of the calculated channels' forward rate per second at 200, 300 and 400 °C": {"ωB97M-V": [-18.9, -13.3, -9.4], "PBE0-D3(BJ)": [-17.4, -12.1, -8.4], "r²SCAN-D4": [-18.2, -12.7, -8.9], "ωB97M(2)": [-19.7, -14.0, -10.0], "CCSD(T)": [-19.3, -13.6, -9.7]}}}}, "simulated_growth": {"about": "Simulated every 25 °C. Growth is the metal's atoms a nm² in the last cycle, and counts from 0.15. It's unlimited, as in chemical vapour deposition, if it's over 30 or if a dose of the precursor by itself still deposits over a quarter as much after 200 to 1,900 s of it, on the shared steps, which lack any traps or routes that this cycle's add. That deposit may then still be changing, by tenfold or more. What one reactant deposits otherwise is named at about that share, and etching is a net loss of the metal. Such rates assume an endless supply of gas. Self-limited growth needn't be saturated, since the cycle may clear the residues that stop a reactant by itself. A window is where growth is self-limited, the metal's share of the deposit is within 9 at.% of the film's, the precursor doesn't go on depositing with its residues, and no foreign solid is named. One is named only if it's favoured at the end of every dose (in unlimited growth, of the precursor's), among the elements and the incomplete set of compounds, nearly all binary, that were calculated. The face also has to hold over one atom a nm² of each of its foreign elements, even if only in whole ligands, so a solid may be favoured within a window too. Of several, the one that gains most for each of its atoms is named, though another may be more stable. All four functionals put every checked deposition from a halide, a carbonyl or RuO4 too far uphill, by about half of its enthalpy's mean size, so a lack of growth, or etching, may be false even where they agree.", "doubt": "Any metal from the precursor by itself grows at this compound face's rates, though it would soon cover the face, so such growth may be false. The precursor's carbon has no sink in the model's main runs, so any that stays shuts the face, and limits the growth by assumption. A lack of deposition by the precursor alone, or a window's upper end, is therefore no sign that it's stable. In the other limit, if its carbon can also become graphite with no barrier, which may be too easy, the precursor alone still stops up to 650 °C in rev-vdW-DF2. Other residues, or fragments that don't reach bare C, can still shut the face, so that is no sign of stability either. ", "rev-vdW-DF2": {"outcomes": {"50 to 650 °C": "no growth of Mo3Si"}, "°C": [100, 150, 200, 250, 300, 350, 400], "Mo in a cycle": [0, 0, 0, 0, 0.005, 0.0092, 0.015], "Si in a cycle": [0, 0, 0, 0.0051, 0.01, 0.018, 0.031], "Mo from the precursor alone, with no sink for its carbon": [0, 0, 0, 0, 0.005, 0.0091, 0.015], "Mo from the precursor alone, if its residues can form solids, and its carbon graphite, with no barrier": [0, 0, 0, 0, 0.005, 0.0091, 0.015], "C left in broken ligands by its first dose": [0, 0, 0, 0, 0, 0, 0], "at_400_°C_where_the_cycles_give_no_growth": {"left_on_each_nm2": {"Si*": 14}, "most_limiting_step": "Mo(CO)6* → Mo(CO)5* + CO*, in the dose and purge of Mo(CO)6. Its barrier on the bare face is 0.71 eV. Made ten times faster both ways, it raises the growth a few cycles later from 0.015 to 0.15, the most of 22 tried that pile up no residue. Over the last 20 of 200 more cycles the mean growth is 0.15 with that haste, and 0.015 without."}}, "r²SCAN+rVV10": {"outcomes": {"50 to 650 °C": "no growth of Mo3Si"}, "°C": [100, 150, 200, 250, 300, 350, 400], "Mo in a cycle": [0, 0, 0, 0, 0.0092, 0.016, 0.025], "Si in a cycle": [0, 0, 0, 0.0098, 0.018, 0.032, 0.051], "Mo from the precursor alone, with no sink for its carbon": [0, 0, 0, 0, 0.0091, 0.016, 0.025], "Mo from the precursor alone, if its residues can form solids, and its carbon graphite, with no barrier": [0, 0, 0, 0, 0.0091, 0.016, 0.025], "C left in broken ligands by its first dose": [0, 0, 0, 0, 0, 0, 0], "at_400_°C_where_the_cycles_give_no_growth": {"left_on_each_nm2": {"Si*": 12}, "most_limiting_step": "Mo(CO)6* → Mo(CO)5* + CO*, in the dose and purge of Mo(CO)6. Its barrier on the bare face is 0.80 eV. Made ten times faster both ways, it raises the growth a few cycles later from 0.025 to 0.25, the most of 24 tried that pile up no residue. Over the last 20 of 200 more cycles the mean growth is 0.25 with that haste, and 0.025 without."}}, "optB88-vdW": {"outcomes": {"50 to 575 °C": "no growth of Mo3Si", "600 to 650 °C": "unlimited growth, off the film's composition"}, "°C": [100, 150, 200, 250, 300, 350, 400], "Mo in a cycle": [0, 0, 0.0052, 0.01, 0.018, 0.029, 0.044], "Si in a cycle": [0, 0, 0.01, 0.02, 0.035, 0.058, 0.089], "Mo from the precursor alone, with no sink for its carbon": [0, 0, 0.005, 0.01, 0.018, 0.029, 0.044], "Mo from the precursor alone, if its residues can form solids, and its carbon graphite, with no barrier": [0, 0, 0.005, 0.01, 0.018, 0.029, 0.044], "C left in broken ligands by its first dose": [0, 0, 0, 0, 0, 0, 0], "at_400_°C_where_the_cycles_give_no_growth": {"left_on_each_nm2": {"Si*": 13}, "most_limiting_step": "Mo(CO)6* → Mo(CO)5* + CO*, in the dose and purge of Mo(CO)6. Its barrier on the bare face is 0.79 eV. Made ten times faster both ways, it raises the growth a few cycles later from 0.044 to 0.44, the most of 24 tried that pile up no residue. Over the last 20 of 200 more cycles the mean growth is 0.44 with that haste, and 0.044 without."}}, "RPBE": {"outcomes": {"50 to 650 °C": "no growth of Mo3Si"}, "°C": [100, 150, 200, 250, 300, 350, 400], "Mo in a cycle": [0, 0, 0, 0, 0, 0, 0], "Si in a cycle": [0, 0, 0, 0, 0, 0, 0], "Mo from the precursor alone, with no sink for its carbon": [0, 0, 0, 0, 0, 0, 0], "Mo from the precursor alone, if its residues can form solids, and its carbon graphite, with no barrier": [0, 0, 0, 0, 0, 0, 0], "C left in broken ligands by its first dose": [0, 0, 0, 0, 0, 0, 0], "at_400_°C_where_the_cycles_give_no_growth": {"left_on_each_nm2": {"Si*": 7.8}}}, "rev-vdW-DF2, if every adsorbate crowds every other": {"50 to 650 °C": "no growth of Mo3Si"}, "rev-vdW-DF2, if a metal atom can join or leave the film with one halogen, as at a kink": {"50 to 650 °C": "no growth of Mo3Si"}}, "one_simulated_cycle": {"about": "Cycle 100 of rev-vdW-DF2's simulation at 400 °C, on each nm². Only the largest amounts are given.", "doses": [{"dose": "Mo(CO)6", "gases_given_off_less_taken_up": {"CO(g)": 0.092, "Mo(CO)6(g)": -0.015}, "left_after_its_purge": {"Si*": 14}, "change_in_solids": {}}, {"dose": "SiH2Cl2", "gases_given_off_less_taken_up": {"SiH2Cl2(g)": -680, "H2(g)": 680, "SiCl2(g)": 680, "HCl(g)": 0.061}, "left_after_its_purge": {"Si*": 14}, "change_in_solids": {}}]}, "simulated_window_up_to_400_°C": {"rev-vdW-DF2": "none", "r²SCAN+rVV10": "none", "optB88-vdW": "none", "RPBE": "none", "agreement": "No functional has one.", "rev-vdW-DF2, if every adsorbate crowds every other": "none", "rev-vdW-DF2, if a metal atom can join or leave the film with one halogen, as at a kink": "none"}}